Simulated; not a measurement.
{"formula": "Bi2Pd2O7", "space_group": "Fd-3m", "property": "effective masses", "method": {"name": "r²SCAN without spin–orbit coupling or phonons, as the bare bands' conductivity masses, averaged over each edge's carriers at 300 K", "program": "The DFT code and BoltzTraP2 26.3.1"}, "notes": ["The distance to the next band is the least at one k-point, among the states within 0.1 eV of the edge.", "Spin–orbit coupling on its heavy atoms can change the masses markedly.", "Spin–orbit coupling splits a degenerate valence top, and in our tests on nine cubic crystals made the holes' density-of-states mass 1.8 times lighter."], "caution": "Some of these results are doubtful; see the notes after them.", "values": {"electron_mass_mₑ": 4.4, "electron_density_of_states_mass_mₑ": 9.4, "effective_density_of_conduction_states_at_300_K_per_cm3": 7.3e+20, "conduction_bottom_at": "Γ", "distance_to_the_next_conduction_band_eV": 0.0, "hole_mass_mₑ": 3.2, "hole_density_of_states_mass_mₑ": 6.5, "effective_density_of_valence_states_at_300_K_per_cm3": 4.2e+20, "valence_top_at": "Γ", "distance_to_the_next_valence_band_eV": 0.0}, "structure": {"origin_choice": 2, "cell": {"a": 10.387}, "sites": [["Bi", "16c", 0, 0, 0], ["Pd", "16d", 0.5, 0.5, 0.5], ["O", "8a", 0.125, 0.125, 0.125], ["O", "48f", 0.4192, 0.125, 0.125]], "relaxed_in": "r²SCAN", "starting_structure": "a calculated one from the Alexandria database"}, "ground_state": {"method": "r²SCAN", "program": "dft", "energy_above_hull_meV_per_atom": 27, "magnetic_order": "none"}, "notes_on_the_results": {"notes": ["Two bands meet at the conduction bottom.", "Three bands meet at the valence top.", "The gap of these bands, 0.66 eV, is well under HSE06's with spin–orbit coupling, 1.52, so their edges may be other states than the real ones, or have other shapes.", "The remaining notes are on the crystal's structure and ground state.", "In our tests on compounds of Rh, Ir, Pd, Pt or Au with oxygen or a halogen, so narrow a gap in r²SCAN was typically 45 to 65% narrower than HSE06's, which may itself be too wide."], "on_the_method": {"known_error": "We have no test on bands as narrow as its electrons' and holes', whose masses depend strongly on the functional, and whose real carriers often hop as small polarons."}}, "run_times": {"this_property": ["r²SCAN single point with band energies, 2 runs (22 atoms, 5×5×5 k-mesh): 8 s (bands at 1 k-point) and 9 s (bands at 16 k-points) on 4 vCPUs (AMD EPYC).", "r²SCAN single point with band energies, 5 runs (22 atoms, 5×5×5 k-mesh): from 12 s (bands at 80 k-points) to 26 s (bands at 320 k-points) on 16 vCPUs (AMD EPYC), summing to 97 s.", "BoltzTraP2, band interpolation and Boltzmann transport (22 atoms, 8 bands, 426 irreducible k-points): 12 s on 4 vCPUs (AMD EPYC).", "Together these used 28 vCPU-minutes."]}}